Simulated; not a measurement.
{"material": "R-3c InF₃(0001) on R-3c RhF₃(0001)", "family": "junctions of semiconductors and insulators", "design": {"substrate": "RhF3", "film": "InF3", "fit": 1}, "method": "One abrupt interface between two stoichiometric slabs in vacuum, at 0 K, with the film strained to the substrate. Indices are on the axes of each space group's standard setting. Each crystal was relaxed beforehand in r²SCAN+rVV10 in VASP. The learned potential PET-MAD ranked its faces and endings, and with D3 chose the arrangement, and but for magnetic metals and some other magnets set the film's thinning and inner displacements and each slab's far face, which DFT holds as they are. r²SCAN+rVV10 in our DFT code (PAW, 480 eV, dipole correction) relaxed up to 6 Å on each side of the interface, and the same atoms of each slab alone, for up to three pairs of endings. The values are those of the pair with the highest work of separation less the cost of its two cuts, which is the potential's less what the bare slabs gain in DFT. Band edges are those of the unstrained bulk crystals in HSE06, plus any spin–orbit shift from r²SCAN in VASP, lined up by the atoms' potentials in each slab's middle, and followed to the interface along any field there.", "check_against_measurements": {"summary": "The valence offsets were compared with published measurements on 103 pairs, whatever face was measured, and the conduction offsets on 40, many of them derived from measured gaps. They were 0.91 and 0.93 eV off (root mean square). Half of the valence offsets were within 0.38 eV, but 19 missed by over 1 eV, and the worst by 3.9 eV. Sorted afterwards, those with a face that is said to be made neutral by a partly filled plane, or with a warning of a field, did no better than predicting no change, and those with a gap of over 6 eV were about 1.2 eV off. The work and the dipole are unchecked. About a fifth of the library was added after this comparison: most of its magnets, ordered alloys and semimetals, every crystal of over 24 atoms, and those with Pr, Nd or a noble gas.", "properties": {"valence offset": {"bar": "missed, with a mean error in a change of 0.92 eV, against a bar of 0.35 and 1.76 for predicting no change", "least_change_taken_as_resolved": "0.95 eV"}, "conduction offset": {"bar": "missed, with a mean error in a change of 0.70 eV, against a bar of 0.35 and 1.42 for predicting no change", "least_change_taken_as_resolved": "0.95 eV"}}}, "known_limit": "Our DFT code often warns that a k-mesh, which is shifted off Γ, lacks the crystal's symmetry. For 107 bulk crystals with that warning, the HSE06 gaps were within 0.1 eV of VASP's. Its effect on the slabs is untested.", "warnings": ["Nothing tests how far the two crystals would react in time, or whether this interface could be grown. Other faces, endings or oxygen contents can give very different values."], "caution": "Some of these results are doubtful; see the notes after them.", "substrate": {"formula": "RhF3", "space_group": "R-3c", "lattice_lengths_A": [4.837, 4.837, 13.542], "face": "(0001)", "cells_in_the_ending": 2, "outer_planes_before_relaxing": "Rh, F₆ at 1.1 Å, Rh₂ at 2.3 Å", "on_the_relaxed_bare_face": "each element's outermost atom lies at a depth of 0.0 Å for F and 0.2 Å for Rh", "hse06_gap_eV": 3.2, "r2scan_rvv10_gap_without_spin_orbit_coupling_eV": 1.43, "spin_orbit_coupling_included": true, "bare_ionisation_energy_eV": 8.75, "bare_electron_affinity_eV": 5.54}, "film": {"formula": "InF3", "space_group": "R-3c", "lattice_lengths_A": [5.083, 5.083, 14.821], "face": "(0001)", "cells_in_the_ending": 2, "outer_planes_before_relaxing": "In, F₆ at 1.2 Å, In₂ at 2.5 Å", "on_the_relaxed_bare_face": "each element's outermost atom lies at a depth of 0.0 Å for F and 0.9 Å for In", "note": "The lattice lengths are the unstrained crystal's, and the bare levels the strained film's.", "hse06_gap_eV": 6.44, "r2scan_rvv10_gap_without_spin_orbit_coupling_eV": 5.04, "spin_orbit_coupling_included": true, "bare_ionisation_energy_eV": 11.59, "bare_electron_affinity_eV": 5.15}, "fit": "2 cells of InF₃(0001) on 2 of RhF₃(0001), with [11-20] along [11-20], in 40.5 Å² and 144 atoms; the film is strained by −4.8% and −4.8% in the plane and +5.1% along its normal", "values": {"valence_offset_eV": -2.95, "conduction_offset_eV": 0.29, "work_of_separation_J_per_m2": 2.4, "shortest_distance_across_A": 1.98, "interface_dipole_eV": -0.1, "alignment": "straddling (type I), with the lower conduction edge in RhF₃ and the higher valence edge in RhF₃"}, "standard_errors": {}, "definitions": {"valence_offset_eV": "The film's valence edge less the substrate's.", "conduction_offset_eV": "The film's conduction edge less the substrate's.", "work_of_separation_J_per_m2": "The energy to part the interface into two relaxed slabs, with the film still strained.", "shortest_distance_across_A": "The shortest distance between an atom of the substrate and one of the film.", "interface_dipole_eV": "How far joining raises the film's levels against the substrate's, from where a common vacuum level puts them."}, "search": ["the learned potential PET-MAD, with D3's dispersion, relaxed 32 placings, and has a work of separation of 2.31 J/m² for this one", "RhF₃(0001) is made neutral by a partly filled outer plane, and ends, before relaxing and in 2 cells of its face, in Rh, F₆ at 1.1 Å, Rh₂ at 2.3 Å", "InF₃(0001) is made neutral by a partly filled outer plane, and ends, before relaxing and in 2 cells of its face, in In, F₆ at 1.2 Å, In₂ at 2.5 Å"], "other_endings": [], "bonding": "shortest distance across 1.98 Å (F–Rh, the film's atom first); contacts within 1.17 times their covalent radii and 0.7 Å of both atoms' shortest: F–Rh 7.4 per nm² at 1.98 Å, In–F 7.4 per nm² at 2.07 Å", "structure": {"cell_A": [[-2.419, 4.189, 0.0], [-7.256, -4.189, 0.0], [0.0, 0.0, 56.0]], "symbols": "Rh F F F F F F Rh Rh F F F F F F Rh Rh F F F F F F Rh Rh F F F F F F Rh Rh F F F F F F Rh Rh F F F F F F Rh Rh F F F F F F Rh Rh F F F F F F Rh Rh F F F F F F Rh Rh F F F F F F Rh In F F F F F F In In F F F F F F In In F F F F F F In In F F F F F F In In F F F F F F In In F F F F F F In In F F F F F F In In F F F F F F In", "substrate_atoms": 80, "positions_from_the_learned_potential_A": [[-6.83, -0.97, 7.54], [-3.14, -0.12, 7.85], [-5.67, 0.68, 7.38], [-5.06, -1.78, 7.76], [-8.45, 0.06, 7.34], [-7.96, -2.61, 7.72], [-3.35, 2.96, 7.74], [-4.67, -0.18, 8.86], [-0.09, 0.04, 8.79], [-6.4, -0.04, 10.05], [-3.86, -1.39, 10.15], [-4.05, 1.37, 9.95], [-1.58, -0.02, 10.07], [-1.68, 2.8, 9.93], [-6.4, -2.76, 9.96], [-7.23, 1.38, 11.14], [-2.43, 1.41, 11.11], [-3.21, 2.82, 12.26], [-3.25, 0.0, 12.26], [-5.63, 1.37, 12.26], [-5.63, -1.37, 12.26], [-8.09, 0.0, 12.26], [-8.05, -2.82, 12.26], [-4.84, 2.79, 13.39], [-7.26, -1.4, 13.39], [-4.05, -1.42, 14.52], [-4.0, 1.4, 14.52], [-1.63, 0.03, 14.52], [-1.63, 2.77, 14.52], [-6.42, -2.79, 14.52], [-6.46, 0.03, 14.52], [-4.84, -0.0, 15.65], [-9.67, -0.0, 15.65], [-8.05, -2.77, 16.78], [-3.25, 2.79, 16.78], [-3.21, -0.03, 16.78], [-5.63, 1.42, 16.78], [-5.67, -1.4, 16.78], [-8.05, -0.03, 16.78], [-2.42, 1.4, 17.91], [-7.26, 1.4, 17.91], [-4.05, 1.37, 19.04], [-1.58, 0.0, 19.04], [-8.88, -1.37, 19.04], [-6.46, -2.82, 19.04], [-6.42, 0.0, 19.04], [-4.05, -1.37, 19.04], [-2.42, -1.4, 20.16], [-7.26, -1.4, 20.16], [-8.05, 0.03, 21.29], [-0.84, 1.4, 21.29], [-3.21, 2.77, 21.29], [-3.21, 0.03, 21.29], [-5.67, 1.4, 21.29], [-5.63, -1.42, 21.29], [0.0, 0.0, 22.42], [-4.84, 0.0, 22.42], [-1.61, -0.01, 23.56], [-8.86, -1.39, 23.57], [-6.45, -2.77, 23.55], [-6.46, -0.02, 23.55], [-4.01, -1.39, 23.55], [-4.04, 1.4, 23.57], [-2.42, 1.4, 24.71], [-7.25, 1.4, 24.68], [-5.6, -1.35, 25.79], [-8.08, 0.01, 25.82], [-8.03, -2.79, 25.81], [-3.23, 2.79, 25.85], [-3.24, -0.01, 25.83], [-5.65, 1.35, 25.83], [-7.21, -1.38, 26.94], [-2.45, -1.41, 26.97], [-8.79, -1.43, 28.11], [-6.41, -2.76, 28.06], [-6.46, 0.01, 28.13], [-4.06, -1.41, 28.12], [-4.04, 1.41, 28.15], [-1.66, -0.03, 28.1], [-4.84, -0.01, 29.29], [-2.35, 1.65, 47.52], [-7.68, -2.39, 48.54], [-7.13, 1.11, 48.47], [-9.17, -0.56, 47.84], [-4.23, 1.72, 48.38], [-2.4, -0.06, 48.66], [-5.22, -0.64, 48.59], [-7.04, -0.72, 47.57], [-3.55, -1.54, 47.74], [-7.83, -0.04, 45.74], [-0.85, 1.44, 46.0], [-5.54, -1.38, 46.16], [-3.26, -0.03, 46.19], [-5.68, 1.34, 46.12], [-3.3, 2.66, 45.89], [-9.66, -0.01, 44.78], [-4.85, 0.02, 44.75], [-6.44, -0.0, 43.47], [-4.03, -1.4, 43.48], [-6.46, -2.78, 43.47], [-1.6, -0.0, 43.47], [-1.61, 2.79, 43.48], [-4.04, 1.41, 43.47], [-4.84, -2.79, 42.17], [-2.42, 1.4, 42.17], [-5.65, -1.38, 40.89], [-8.06, 0.02, 40.86], [-5.64, 1.39, 40.87], [-3.23, 2.81, 40.89], [-3.23, 0.02, 40.86], [-8.06, -2.8, 40.87], [-7.25, -1.39, 39.58], [-2.41, -1.39, 39.58], [-4.02, -1.4, 38.28], [-4.03, 1.39, 38.29], [-6.46, 0.01, 38.28], [-8.86, -1.4, 38.28], [-6.45, -2.8, 38.29], [-1.62, 0.01, 38.28], [-4.84, 0.0, 36.98], [-7.25, -4.18, 36.98], [-5.65, 1.41, 35.7], [-5.65, -1.38, 35.67], [-3.22, -0.01, 35.68], [-8.07, -2.78, 35.7], [-3.23, 2.81, 35.67], [-8.06, -0.01, 35.68], [-4.84, -2.79, 34.42], [-2.42, 1.4, 34.4], [-4.05, 1.4, 33.1], [-1.65, 0.01, 33.04], [-4.11, -1.39, 33.05], [-6.44, -2.82, 33.09], [-6.39, 0.04, 33.11], [-8.85, -1.38, 33.11], [-2.48, -1.43, 31.81], [-7.2, -1.37, 31.86], [-3.28, 0.03, 30.49], [-5.68, 1.3, 30.5], [-3.25, 2.79, 30.56], [-8.05, 0.05, 30.61], [-8.06, -2.72, 30.54], [-5.57, -1.39, 30.49], [-7.24, -4.18, 29.34]], "relaxed_positions_A": [[-6.83, -0.97, 7.54], [-3.14, -0.12, 7.85], [-5.67, 0.68, 7.38], [-5.06, -1.78, 7.76], [-8.45, 0.06, 7.34], [-7.96, -2.61, 7.72], [-3.35, 2.96, 7.74], [-4.67, -0.18, 8.86], [-0.09, 0.04, 8.79], [-6.4, -0.04, 10.05], [-3.86, -1.39, 10.15], [-4.05, 1.37, 9.95], [-1.58, -0.02, 10.07], [-1.68, 2.8, 9.93], [-6.4, -2.76, 9.96], [-7.23, 1.38, 11.14], [-2.43, 1.41, 11.11], [-3.21, 2.82, 12.26], [-3.25, 0.0, 12.26], [-5.63, 1.37, 12.26], [-5.63, -1.37, 12.26], [-8.09, 0.0, 12.26], [-8.05, -2.82, 12.26], [-4.84, 2.79, 13.39], [-7.26, -1.4, 13.39], [-4.05, -1.42, 14.52], [-4.0, 1.4, 14.52], [-1.63, 0.03, 14.52], [-1.63, 2.77, 14.52], [-6.42, -2.79, 14.52], [-6.46, 0.03, 14.52], [-4.84, 0.0, 15.65], [-9.67, 0.0, 15.65], [-8.05, -2.77, 16.78], [-3.25, 2.79, 16.78], [-3.21, -0.03, 16.78], [-5.63, 1.42, 16.78], [-5.67, -1.4, 16.78], [-8.05, -0.03, 16.78], [-2.42, 1.4, 17.91], [-7.26, 1.4, 17.91], [-4.05, 1.37, 19.04], [-1.58, 0.0, 19.04], [-8.88, -1.37, 19.04], [-6.46, -2.82, 19.04], [-6.42, 0.0, 19.04], [-4.05, -1.37, 19.04], [-2.42, -1.4, 20.16], [-7.26, -1.4, 20.16], [-8.05, 0.03, 21.29], [-0.84, 1.4, 21.29], [-3.21, 2.77, 21.29], [-3.21, 0.03, 21.29], [-5.67, 1.4, 21.29], [-5.63, -1.42, 21.29], [0.0, 0.0, 22.42], [-4.84, 0.0, 22.42], [-1.62, -0.02, 23.56], [-8.85, -1.39, 23.56], [-6.46, -2.77, 23.54], [-6.47, -0.03, 23.54], [-4.0, -1.4, 23.54], [-4.04, 1.41, 23.56], [-2.42, 1.4, 24.69], [-7.25, 1.4, 24.66], [-5.6, -1.35, 25.77], [-8.08, 0.01, 25.8], [-8.03, -2.8, 25.8], [-3.23, 2.79, 25.84], [-3.26, -0.01, 25.81], [-5.64, 1.36, 25.81], [-7.21, -1.38, 26.91], [-2.46, -1.42, 26.95], [-8.79, -1.44, 28.1], [-6.4, -2.75, 28.06], [-6.46, 0.03, 28.1], [-4.07, -1.42, 28.1], [-4.03, 1.41, 28.12], [-1.68, -0.02, 28.1], [-4.84, -0.01, 29.25], [-2.35, 1.65, 47.48], [-7.68, -2.39, 48.5], [-7.13, 1.11, 48.43], [-9.17, -0.56, 47.79], [-4.23, 1.72, 48.34], [-2.41, -0.05, 48.62], [-5.22, -0.64, 48.55], [-7.04, -0.71, 47.53], [-3.56, -1.53, 47.7], [-7.83, -0.03, 45.7], [-0.86, 1.44, 45.95], [-5.54, -1.38, 46.11], [-3.26, -0.02, 46.15], [-5.68, 1.35, 46.08], [-3.31, 2.67, 45.85], [-9.66, -0.0, 44.74], [-4.85, 0.03, 44.7], [-6.44, 0.0, 43.42], [-4.03, -1.4, 43.44], [-6.46, -2.78, 43.42], [-1.61, 0.0, 43.42], [-1.61, 2.79, 43.44], [-4.04, 1.41, 43.42], [-4.84, -2.78, 42.13], [-2.42, 1.4, 42.13], [-5.66, -1.38, 40.85], [-8.07, 0.02, 40.82], [-5.64, 1.39, 40.83], [-3.24, 2.81, 40.85], [-3.23, 0.02, 40.82], [-8.06, -2.79, 40.83], [-7.25, -1.39, 39.54], [-2.42, -1.39, 39.54], [-4.03, -1.39, 38.23], [-4.03, 1.39, 38.25], [-6.46, 0.02, 38.23], [-8.86, -1.39, 38.23], [-6.45, -2.79, 38.25], [-1.62, 0.02, 38.23], [-4.84, 0.01, 36.94], [-7.26, -4.18, 36.94], [-5.66, 1.42, 35.66], [-5.65, -1.37, 35.63], [-3.22, -0.0, 35.64], [-8.07, -2.77, 35.66], [-3.23, 2.82, 35.63], [-8.06, -0.0, 35.64], [-4.84, -2.79, 34.36], [-2.42, 1.41, 34.34], [-4.06, 1.41, 33.08], [-1.65, -0.0, 33.03], [-4.09, -1.39, 33.03], [-6.46, -2.81, 33.08], [-6.4, 0.02, 33.09], [-8.83, -1.37, 33.09], [-2.47, -1.42, 31.75], [-7.2, -1.37, 31.8], [-3.28, 0.03, 30.46], [-5.67, 1.31, 30.47], [-3.23, 2.79, 30.55], [-8.06, 0.06, 30.59], [-8.08, -2.76, 30.55], [-5.58, -1.39, 30.46], [-7.25, -4.18, 29.29]], "largest_force_eV_per_A": 0.042}, "notes_on_the_results": {"warnings": ["Alone, the slab of RhF₃ has states deep in its gap, as a face that isn't fully reconstructed does. Its bare levels, the dipole and the work may therefore be far from a real surface's, and so may the line-up where the crystals hardly bond.", "InF₃'s bare levels, and so the dipole, are those of its partly filled plane, and may be far from a real surface's. So may the line-up, where the crystals hardly bond.", "Alone, the slab of InF₃ has rearranged, moving an atom of In by 2.4 Å. Its bare levels are that slab's, and the work is measured against it.", "The calculated cell of InF₃ differs in shape from its measured one by over 5%, so the fit and the strains may not be the real crystal's."]}, "run_times": ["structure search with the learned potential PET-MAD and D3 (144 atoms): 495 s on 16 vCPUs (AMD EPYC).", "r²SCAN+rVV10 potentials and edges of a bulk crystal in our DFT code, 2 runs (8 atoms): 4 to 10 s each on 16 vCPUs (AMD EPYC).", "HSE06 band edges of a bulk crystal in our DFT code, 2 runs (8 atoms): 6 to 8 s each on 16 vCPUs (AMD EPYC, Intel Xeon).", "r²SCAN+rVV10 relaxation of a slab in our DFT code, 3 runs (64 to 144 atoms): 29 to 838 s each on 16 vCPUs (AMD EPYC, Intel Xeon).", "r²SCAN+rVV10 single point of a slab in our DFT code, 3 runs (64 to 144 atoms): 34 to 335 s each on 16 vCPUs (AMD EPYC, Intel Xeon)."]}